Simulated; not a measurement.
{"formula": "UN2", "space_group": "Fm-3m", "property": "dielectric response", "method": {"name": "r²SCAN perturbation theory, at 0 K", "program": "dft", "known_error": "In our tests against measurements, in r²SCAN, electronic permittivities over 5, in transition metals' compounds, were typically 16% too high (12 crystals), and static ones over 40 were from 6 to 130% too high, the largest worst (8, mostly measured at room temperature), but no tested crystal had Pa or a heavier actinide."}, "notes": ["In our tests on crystals that have gaps under 1.5 eV and no Pb or Bi, the electronic permittivity was up to 40% off.", "The indices and the reflectance, at normal incidence, hold well below the gap and above the vibrations, and the polarisability is by Clausius and Mossotti's relation.", "The listed frequencies are harmonic, at Γ and transverse, with each degenerate set given once. Stability away from Γ wasn't calculated.", "The values leave out spin–orbit coupling.", "The remaining notes are on the crystal's structure and ground state.", "In our tests against measurement, r²SCAN bound U₂N₃ too strongly, by 0.12 to 0.15 eV per atom, though it had UN's formation energy right."], "caution": "Some of these results are doubtful; see the notes after them.", "values": {"static_permittivity": 65.5, "electronic_permittivity": 19.0, "ionic_permittivity": 46.5, "refractive_index": 4.36, "principal_refractive_indices": [4.358, 4.358, 4.358], "birefringence": 0.0, "reflectance_below_the_gap": 0.393, "electronic_polarisability_Å3_per_formula_unit": 7.46, "static_permittivity_tensor": [[65.5, 0, 0], [0, 65.5, 0], [0, 0, 65.5]], "electronic_permittivity_tensor": [[19.0, 0, 0], [0, 19.0, 0], [0, 0, 19.0]], "born_charges_e": [{"site": "U", "mean": 9.31}, {"site": "N", "mean": -4.65}], "infrared_active_frequencies_cm-1": [317], "permittivity_that_each_adds": [46.5], "other_optical_frequencies_cm-1": [513], "highest_polar_longitudinal_frequency_cm-1": 588}, "structure": {"cell": {"a": 5.264}, "sites": [["U", "4a", 0, 0, 0], ["N", "8c", 0.25, 0.25, 0.25]], "relaxed_in": "r²SCAN", "starting_structure": "a measured one from the Crystallography Open Database"}, "ground_state": {"method": "r²SCAN", "program": "dft", "energy_above_hull_meV_per_atom": 0, "magnetic_order": "none"}, "notes_on_the_results": {"notes": ["The least direct gap is only 1.07 eV in r²SCAN, whose gaps are usually too narrow, so the electronic permittivity and the figures that grow with it may be too large. In our tests r²SCAN's ε∞ was 7% above measurement in GaAs, but 29% in Cu₂O, whose band edge has d states.", "The ions' part of the static permittivity comes from the vibration at 317 cm⁻¹, whose kinetic energy is 89% N and 11% U.", "The lowest optical vibration's kinetic energy is 89% N and 11% U, and the highest one's 100% N.", "The structure's symmetry forbids piezoelectricity.", "The remaining notes are on the crystal's structure and ground state.", "At its size, the gap in r²SCAN is typically 20 to 40% too narrow, by our tests, and can be under half the real one."]}, "run_times": {"this_property": ["r²SCAN DFPT Γ-point phonons, permittivity and Born charges with their ground state (3 atoms, 9×9×9 k-mesh, 10×10×10 k-mesh for the field's response in a reduced basis, 14×14×14 k-mesh for the sum of the electric susceptibility): 53 s on 4 vCPUs (AMD EPYC)."]}}